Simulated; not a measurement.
{"formula": "C6H6BNO4", "space_group": "P2_1/c", "property": "spin–orbit splittings at the band edges", "method": {"name": "r²SCAN with spin–orbit coupling", "program": "dft", "known_error": "In our tests on 11 semiconductors with no atom heavier than tellurium, r²SCAN's split-off energies were typically 5% under the measured ones (in Carrier and Wei, arXiv:cond-mat/0403409), while its gaps are usually too narrow, and its spin splittings have had only one test against measurement (Sakano et al., arXiv:1205.3005)."}, "notes": ["The bands, and so the gap, were made self-consistent with spin–orbit coupling, with no atom moved.", "The crystal has an inversion, which with time reversal keeps every level twofold, so no band's spins are split.", "Coordinates of k are in the reciprocal axes of the conventional cell.", "The remaining notes are on the crystal's structure and ground state.", "In a crystal of molecules, the gap in r²SCAN+rVV10 was typically 35 to 45% narrower than by G₀W₀ in our tests."], "values": {"r²SCAN_gap_without_the_coupling_eV": 2.66, "r²SCAN_gap_with_the_coupling_eV": 2.66, "valence_top_at": "zone-boundary point k = (0.5, 0, 0)", "conduction_bottom_at": "Γ", "valence_spin_splitting_meV": 0, "valence_spin_splitting_coefficient_α_eV_Å": 0, "conduction_spin_splitting_meV": 0, "conduction_spin_splitting_coefficient_α_eV_Å": 0}, "structure": {"cell": {"a": 8.013, "b": 7.522, "c": 11.745, "beta": 102.15}, "sites": [["C", "4e", 0.1063, 0.1607, 0.4364], ["C", "4e", 0.1447, 0.2371, 0.037], ["C", "4e", 0.1856, 0.5006, 0.9253], ["C", "4e", 0.268, 0.2002, 0.6292], ["C", "4e", 0.3059, 0.567, 0.0189], ["C", "4e", 0.3463, 0.037, 0.6202], ["H", "4e", 0.0804, 0.1124, 0.0431], ["H", "4e", 0.1504, 0.5722, 0.8439], ["H", "4e", 0.2429, 0.6613, 0.3622], ["H", "4e", 0.3025, 0.223, 0.2087], ["H", "4e", 0.441, 0.5116, 0.1937], ["H", "4e", 0.4326, 0.0803, 0.9066], ["B", "4e", 0.3916, 0.7457, 0.5138], ["O", "4e", 0.0481, 0.6382, 0.2521], ["O", "4e", 0.1176, 0.6541, 0.6437], ["O", "4e", 0.3415, 0.6296, 0.4227], ["O", "4e", 0.4807, 0.1977, 0.8967], ["N", "4e", 0.0276, 0.7203, 0.1588]], "relaxed_in": "r²SCAN+rVV10", "starting_structure": "a measured one from the Crystallography Open Database"}, "ground_state": {"method": "r²SCAN+rVV10", "program": "dft", "energy_above_hull_meV_per_atom": 405, "magnetic_order": "none"}, "notes_on_the_results": {"notes": ["Without the coupling, neither edge is a threefold level that lies clear of the other bands, so no split-off energy is given.", "The remaining notes are on the crystal's structure and ground state.", "Its volume ends 6% smaller than in the measured structure from which it began. The calculation leaves out thermal and zero-point expansion."]}, "run_times": {"this_property": ["r²SCAN single point, 2 runs (72 atoms): 13 s (18 k-points) and 27 s (60 k-points) on 16 vCPUs (Intel Xeon).", "r²SCAN single point with band energies, 3 runs (72 atoms, 18 k-points): from 14 s (bands at 20 k-points) to 31 s (bands at 44 k-points) on 16 vCPUs, summing to 68 s.", "r²SCAN+SOC single point with band energies (72 atoms, 18 k-points, with a search for the band edges over many further k-points): 53 s on 16 vCPUs (Intel Xeon).", "Together these used 43 vCPU-minutes."]}}